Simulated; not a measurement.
{"formula": "Sc6CoSb2", "space_group": "P-62m", "property": "optical response and colour of a metal", "method": {"name": "r²SCAN", "program": "dft", "known_error": "In our tests on 21 metals, its reflectance near 633 nm missed the measured one by 4 percentage points in the median, but by 19 to 28 in copper, TiN and AuAl₂, and in an earlier test by 38 in VN."}, "notes": ["The spectrum is that of independent particles, without local fields or spin–orbit coupling. The free electrons' damping isn't calculated, but taken as 0.1 eV. The transitions between bands are smeared by 0.1 eV, and their lifetimes, which would smooth peaks and dips, are left out.", "A reflectance is a flat surface's at normal incidence, and the colour is that of its mirror reflection in daylight. They and ε are means over polarisations. The film is free-standing and has that mean ε, and the sunlight is AM1.5G. The sphere is far smaller than the wavelength, and a value for a range is a mean over photon energy. The dip is the lowest clear local minimum from 390 to 750 nm, and its place is only rough.", "These are the figures of the magnetic order that is given, and can change much with that order. The plasma energy and colour can be far off if the moments are false.", "The lowest plasmon is taken as the first energy at which ε₁ rises through zero with an ε₂ under 2, or under 5 if that zero is sharp. The strongest peak of energy loss can lie far higher. Over 8 eV ε₁ often grazes zero, so the plasmon can be many eV wide, and another zero could have counted. Its energy hasn't been tested against measurement.", "The remaining notes are on the crystal's structure and ground state.", "r²SCAN puts the magnetic metals Cr, Fe and Co too low in energy beside many of their compounds, so one that has been made can seem unstable, most of all where that element is among its competing phases.", "r²SCAN can give a metal moments that are too large, or that the real one lacks, and can choose the wrong order."], "values": {"unscreened_plasma_energy_of_free_electrons_eV": 2.0, "least_unscreened_plasma_energy_over_polarisations_eV": 1.49, "polarisation_of_plasmon_and_onset": "along c", "lowest_plasmon_eV": 14.84, "interband_onset_eV": null, "reflectance_percent": {"450 nm": 40, "550 nm": 42, "633 nm": 46, "650 nm": 46}, "permittivity_at_633_nm": {"ε1": 3.1, "ε2": 15}, "dip_in_reflectance": {"wavelength_nm": 460, "reflectance_percent": 39}, "interband_ε2": {"0.5 eV": 41, "0.75 eV": 28, "1 eV": 25, "1.25 eV": 23, "1.5 eV": 21, "2 eV": 15, "3 eV": 12, "5 eV": 8.1}, "colour_CIELAB": {"L*": 71, "a*": 3, "b*": 3, "C*": 4}, "sunlight_absorbed_by_an_opaque_piece_percent": 52, "daylight_through_a_10_nm_film_percent": 34, "width_of_hyperbolic_range_eV": 0.0, "absorption_of_a_small_sphere_in_water_um2_per_um3": {"400 to 700 nm": 16, "700 to 1350 nm": 6.0}, "mean_interband_ε2_from_800_to_2500_nm": 27}, "structure": {"cell": {"a": 7.665, "c": 3.878}, "sites": [["Sc", "3f", 0.3935, 0, 0], ["Sc", "3g", 0.765, 0, 0.5], ["Co", "1a", 0, 0, 0], ["Sb", "2d", "1/3", "2/3", 0.5]], "relaxed_in": "r²SCAN", "starting_structure": "a calculated one, made by putting other elements into a structure from the Materials Project or the Crystallography Open Database and relaxing it with the learned potential PET-OMat"}, "ground_state": {"method": "r²SCAN", "program": "dft", "energy_above_hull_meV_per_atom": 11, "magnetic_order": "ferromagnetic"}, "notes_on_the_results": {"notes": ["The free electrons' plasma energy is 2.00 eV (1.5 across c and 2.7 along c). The plasmon is given for light polarised along c, where the crystal conducts best. That polarisation's ε₁ first rises through zero at 0.45 eV, but with an ε₂ of 36 that is too damped to count as a plasmon. The lowest zero that is sharp, or has little loss, is the plasmon at 14.84 eV.", "For light polarised along c, the ε₂ of the transitions between bands is already over 1 at 0.3 eV, the lowest energy that is looked at, so no onset is given. A clear window, in which it stays under 1 just above the plasmon, is looked for only where the plasmon lies under 5 eV.", "At 633 nm, depending on the polarisation, it reflects 47% across c and 44% along c, a contrast of 3 points.", "The absorption of a small sphere of it in water has no strong, clear peak between 0.5 and 5 eV, but rises to 56 μm² per μm³ by 5 eV. The sphere's plasmon needs ε₁ near −3.5 and a small ε₂.", "From 4.73 eV to 5.01 eV, ε₁ is negative for one polarisation and positive for another, and that is the widest of several such stretches. But to count as hyperbolic it has to be larger in size than ε₂ in both, and no such range is 0.05 eV wide. Within that stretch it comes nearest at 4.91 eV, where ε is −0.11 + 7.7i across c and 0.12 + 8.3i along c."]}, "run_times": {"this_property": ["r²SCAN single point with independent-particle optics (9 atoms, 637 k-points, 92 empty bands, k·p interpolation between the k-points, spin-polarised): 76 min on 4 vCPUs (AMD EPYC)."]}}